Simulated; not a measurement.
{"formula": "Si3N4", "space_group": "P6_3/m", "property": "point defect", "of": {"defect": "Zn on Si's site"}, "method": {"name": "DD-RSH-CAM supercell at one k-point, with the atoms relaxed from where r²SCAN left them after a search in PBEsol, and corrected for its size, with r²SCAN's changes of energy in a larger supercell of 168 atoms", "program": "VASP 6.6.1, with our DFT code for the band gap and the permittivities, and pydefect 0.10.1 for the correction", "known_error": "This sort of defect wasn't checked systematically, but donors' levels deeper than 0.1 eV were 0.4 eV from measured ones on average, and anion vacancies' 0.2 eV; those tests had no larger supercell and no relaxation in the hybrid. This method failed a later check on impurities of many sorts, though it would have passed without the cases in Ge. It missed 6 of 24 measured levels, and we allowed at most a fifth. With each missed one put at a band edge, it was off by 19% of the gap on average, and a guess of mid-gap by 28%. That leaves out 82 more, which it hadn't settled or hadn't been run for. Of the 17 in hosts other than Ge it missed 3, and was off by 14%, against that guess's 25%."}, "notes": ["No charge more negative than −2 was calculated, so any level at which this Zn takes electrons into its own s shell is missing. Each charge's spin was chosen at a k-point that splits degenerate levels, and in PBEsol unless another came close there, so a higher one may be the true one. Only the nearest neighbours are listed, so longer bonds may be left out.", "The remaining notes are on the crystal's structure and ground state.", "The gap in r²SCAN is typically 20 to 30% too narrow, by our tests."], "caution": "Some of these results are doubtful; see the notes after them.", "values": {"host_band_gap_eV": 6.92, "stable_charges": [0, -1, -2], "further_charges_may_be_stable": true, "transition_levels": [{"charges": "0/-1", "above_valence_band_eV": 1.48, "below_conduction_band_eV": 5.43}, {"charges": "-1/-2", "above_valence_band_eV": 2.35, "below_conduction_band_eV": 4.57}], "capture_of_a_carrier": {"charge_before": -1, "captures": "electron", "zero_phonon_line_eV": 4.57, "relaxation_energy_eV": 1.0, "mean_phonon_energy_meV": 92, "huang_rhys_factor": 11.0, "classical_barrier_to_nonradiative_capture_eV": 3.16, "emission_peak_if_radiative_eV": 3.56, "emission_width_at_300_K_eV": 0.73}}, "structure": {"cell": {"a": 7.606, "c": 2.906}, "sites": [["Si", "6h", 0.1755, 0.4061, 0.25], ["N", "2c", "1/3", "2/3", 0.25], ["N", "6h", 0.3303, 0.2991, 0.25]], "relaxed_in": "r²SCAN", "starting_structure": "a measured one from the Crystallography Open Database"}, "ground_state": {"method": "r²SCAN", "program": "our DFT code", "energy_above_hull_meV_per_atom": 0, "magnetic_order": "none"}, "notes_on_the_results": {"notes": ["Charges from +2 to −2 were calculated, in a supercell of 84 atoms whose images lie 9.6 Å apart. There, at one mean-value k-point, away from Γ, VASP relaxed 29 defect structures with PBEsol, and then, with r²SCAN, the best at each charge that the defect held. A relaxation stops, often at its first step in the second functional, once it is predicted to gain under 4 meV more in the first or 8 meV in the second, and that gain is counted. One that runs out of steps may have up to 50 meV left. The size correction (after Kumagai and Oba) uses a static permittivity of 7.7.", "VASP then relaxed the perfect cell and five of the defect's structures in DD-RSH-CAM, on the same lattice. The perfect cell's atoms moved by up to 0.01 Å, which gained 0.00 eV, and the defect's structures were given the same moves beforehand. The valence-band top is the perfect cell's highest level, moved by r²SCAN's step from its k-point to the true top. The gap of 6.92 eV is DD-RSH-CAM's by our DFT code on r²SCAN's structure, plus the 0.01 eV by which relaxing widened it at the cell's k-point. DD-RSH-CAM's share of exact exchange falls from 100% at short range to 25% at long range, which is the inverse of the crystal's electronic permittivity, and is half way between at 0.3 Å.", "A charge of +1 isn't counted, since its last carriers may belong to the host, and stay near the defect only in so small a cell. But it may be a real state of the defect.", "With r²SCAN, VASP also relaxed the states that are stable or nearly so in a larger supercell, of 168 atoms whose images lie 13.2 Å apart, and corrected them likewise. That changed their energies by −0.05 eV at 0, 0.00 eV at −1 and +0.01 eV at −2. DD-RSH-CAM wasn't run in that cell, and its energies at those charges are given the same changes.", "As the Fermi level rises through the gap, the defect's charge seems to go from +1 to 0, then −1, then −2. (+1/0) isn't settled, and came out 0.72 eV above the valence-band top and 6.20 eV below the conduction-band bottom. (0/−1) lies 1.48 eV above the valence-band top and 5.43 eV below the conduction-band bottom. (−1/−2) lies 2.35 eV above the valence-band top and 4.57 eV below the conduction-band bottom.", "Counting from the valence-band top, the study from r²SCAN's energies, in HSE06's gap of 5.8 eV, has (0/−1) at 1.03 eV; (−1/−2) at 1.73 eV. That puts (0/−1) 4.74 eV and (−1/−2) 4.04 eV below HSE06's conduction-band bottom.", "At a charge of −2, it has 4 N at 1.94 Å, where Si had 4 N at 1.73 Å. At a charge of −1, with one unpaired electron and 73% of the atoms' spin on one N, it has 4 N at 1.91 to 2.02 Å, where Si had 4 N at 1.73 Å. At a charge of 0, with two unpaired electrons and 74% of the atoms' spin on two N, it has 4 N at 1.89 to 2.01 Å, where Si had 4 N at 1.73 Å. At a charge of +1, with three unpaired electrons and 76% of the atoms' spin on three N, it has 4 N at 1.88 to 1.98 Å, where Si had 4 N at 1.73 Å.", "The defect's own relaxation in DD-RSH-CAM gained 0.07 eV at +2, 0.51 eV at +1, 0.25 eV at 0, 0.06 eV at −1 and 0.01 eV at −2.", "At a charge of −1 the defect can capture an electron from the conduction-band bottom, which frees 4.57 eV. The atoms then move, by 1.2 amu^½ Å in mass-weighted distance, and give 1.00 eV to phonons, so the emission peaks at 3.56 eV. Of that relaxation, 0.23 eV is the correction for the cell's size, mostly for the ions' polarisation beyond it. The motion and its forces are only those within the cell. By the forces that set off that motion, the phonons' mean energy is 92 meV, and so the Huang–Rhys factor is 11. That makes the band 0.71 eV wide at half its height in the cold, and 0.73 eV at 300 K. The two states' parabolas cross 3.2 eV up, which is the classical barrier to capture without light. Any error in DD-RSH-CAM's gap passes into these energies. Stiff modes rule the phonons' mean energy, so the Huang–Rhys factor is a lower bound. This hybrid's light wasn't checked against measurement.", "The functionals r²SCAN, HSE06 and DD-RSH-CAM agree that this defect can turn negative (an acceptor level), and that it is stable at a charge of 0, −1 and −2. A level counts here however deep it is, and needn't dope the crystal. Further charges may be stable in each. Of the levels that can be compared, (0/−1) differs most: r²SCAN, HSE06 and DD-RSH-CAM put it 18%, 13% and 21% of the way up their gaps, and differ by 8% of the gap. These results aren't independent: each hybrid starts from r²SCAN's structures and spins and tries no other charge, and r²SCAN takes HSE06's band edges.", "Across a series of dopants on Si's site in this crystal, r²SCAN, HSE06 and DD-RSH-CAM mostly agree on the trend of the levels that all three give as values. Among 17 dopants, 121 pairs of those levels have the same charges and lie at least 5% of the gap apart in some functional, and all three put 120 of these pairs in the same order. That leaves out any level that one of them doesn't settle, on which they may agree less. On whether a dopant can turn positive, negative, both or neither anywhere in the gap, they agree for 11 of the 12 whose stable charges all three give."]}, "run_times": {"this_property": ["Our DFT code, r²SCAN DFPT permittivity and Born charges with their ground state (14 atoms, 72 k-points, further k-points of its own for the field's response): 6 s on 16 vCPUs (Intel Xeon).", "Our DFT code, RPA@r²SCAN dielectric matrix at one q-point with its ground state (14 atoms, 3 k-points, 1,307 empty bands, 150 eV screening cutoff): 10 s on 16 vCPUs (AMD EPYC).", "Our DFT code, DD-RSH-CAM single point (14 atoms, 63 k-points): 14 s on 16 vCPUs (AMD EPYC).", "Our DFT code, DD-RSH-CAM's screened stand-in single point with band energies (14 atoms, 63 k-points, bands at 6 k-points): 41 s on 16 vCPUs (AMD EPYC).", "Our DFT code, r²SCAN single point (14 atoms, 72 k-points): 5 s on 4 vCPUs (AMD EPYC).", "Our DFT code, HSE06 single point with band energies (14 atoms, 63 k-points, bands at 6 k-points): 34 s on 16 vCPUs (AMD EPYC).", "Our DFT code, r²SCAN single point with band energies (14 atoms, 160 k-points, bands at 4 k-points): 6 s on 4 vCPUs (AMD EPYC).", "Our DFT code, r²SCAN DFPT Γ-point phonons, permittivity and Born charges with their ground state (14 atoms, 72 k-points, further k-points of its own for the field's response): 18 s on 16 vCPUs (AMD EPYC).", "pydefect, finite-size charge corrections, 32 runs: 2 to 4 s each on 4 vCPUs, summing to 89 s.", "Its runs, timed or not, include those on the perfect crystal, and the semilocal search for the defect's structures."]}}